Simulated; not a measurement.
{"formula": "V2CAs", "space_group": "P6_3/mmc", "property": "sound speeds, the Debye temperature, and rough estimates of the thermal conductivity", "method": {"name": "Christoffel's equation for sound, starting from the crystal as relaxed in optB86b-vdW", "program": "VASP 6.6.1", "run_in": "optB86b-vdW", "by_quantity": ["Debye temperature, longitudinal speed of sound, transverse speed of sound: optB86b-vdW, from the elastic constants"], "in_general": "The elastic constants, from strained cells in the ground state's own method, give the speeds and the Debye temperature. Cahill's model gives the conductivity of a glass, and Slack's formula a rough one for the crystal, with no scattering calculated and the anharmonicity guessed from Poisson's ratio. In our test on 51 measured crystals, with r²SCAN's elastic constants, Slack's was typically off by a factor of 2.6, either way. The ground state's own program gives the stresses. Our own scripts fit the elastic constants to them, and apply the published formulas."}, "structure": {"cell": {"a": 3.095, "c": 11.322}, "sites": [["V", "4f", "1/3", "2/3", 0.5915], ["C", "2a", 0, 0, 0], ["As", "2c", "1/3", "2/3", 0.25]], "relaxed_in": "optB86b-vdW", "starting_structure": "a calculated one from the Materials Project"}, "values": {"longitudinal_sound_speed_of_a_polycrystal_in_km/s": 7.46, "shear_sound_speed_of_a_polycrystal_in_km/s": 4.26, "Debye_mean_of_the_sound_speeds_in_km/s": 4.69, "highest_sound_speed_in_any_direction_in_km/s": 7.93, "lowest_sound_speed_in_any_direction_in_km/s": 3.53, "acoustic_impedance_of_a_polycrystal_in_MRayl": 49.8, "Debye_temperature_from_the_elastic_constants_in_K": 615, "least_lattice_thermal_conductivity_at_300_K_by_Cahill's_model_in_W/(m_K)": 1.34, "lattice_thermal_conductivity_at_300_K_by_Slack's_formula_in_W/(m_K)": null}, "notes_on_the_results": {"notes": ["Sound, from the elastic constants by VASP's optB86b-vdW: in a polycrystal 7.46 km/s lengthwise and 4.26 in shear, from a bulk modulus of 210 GPa, a shear modulus of 121 GPa and a density of 6.67 g/cm³. Its acoustic impedance is 49.8 MRayl.", "The three waves' speeds in km/s are 7.09, 5.07 and 4.04 along a; 7.00, 5.07 and 5.07 along c. Over all directions they range from 3.53 to 7.93.", "Debye temperature: 615 K, from a mean speed of 4.69 km/s, which is over the single crystal's directions and weights the slowest waves most.", "Cahill's model gives 1.34 W/(m K) at 300 K for the conductivity that its lattice would have as a glass, which is roughly the least that it could have.", "In optB86b-vdW it is a metal, whose electrons carry and scatter heat, so Slack's estimate is left out."]}, "run_times": {"this_calculation": ["The learned potential PET-OMat, finite-difference Hessian to precondition DFT's relaxation, 4 runs (8 atoms): 9 to 10 s each on 4 vCPUs (Intel Xeon), summing to 38 s.", "VASP, optB86b-vdW relaxation in a fixed cell for the elastic constants, 4 runs (8 atoms, 2,904 k-points): from 5.2 min (2 steps) to 40 min (3 steps) on 16 vCPUs, summing to 91 min.", "Together these used 24 vCPU-hours."]}}